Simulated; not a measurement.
{"property": "capture of carriers at a defect's level", "host": "monoclinic HfO₂", "formula": "HfO2", "space_group": "P2_1/c", "defect": "Y on a site of Hf", "symbol": "Y_Hf", "level": "(+1/0)", "series": ["Capture at the levels of Y_Hf in monoclinic HfO₂", "Capture at the (+1/0) level of Y_Hf in monoclinic HfO₂, alone and with a neighbouring defect", "Capture at the (+1/0) level of defects on a site of Hf in monoclinic HfO₂", "Capture at the (+1/0) level of Y on a cation's site, in several hosts"], "method": "Every value is calculated by DFT, and not measured, in our plane-wave PAW DFT code. Each is under its method's name: the screened hybrid HSE06; DD-r²SCAN, which is r²SCAN with a share of 1/ε∞ = 0.22 of unscreened exact exchange; the middle-range hybrid HISS; or plain r²SCAN, whose gap is too narrow. The cell has 144 sites, on r²SCAN's lattice, with one mean-value k-point and smooth cutoffs centred on 510 eV (HSE06 and HISS) and 540 eV (DD-r²SCAN and r²SCAN). Each charge's start came from a search of many sites, shapes and spins in r²SCAN and HSE06, on an earlier build. HSE06 relaxed those starts. To find two states that a downhill path joins, one charge's structure is then given the other charge and relaxed. Each method relaxed both states at those spins, and followed each along the line through the minima, with closed shells kept unpolarised. Lower electronic states were searched for at both minima's structures, and not at the other points. The points take a looser SCF tolerance than the default, which moved a test's energy by under 0.2 meV. Where the carrier leaves its orbital on the defect, the difference of the two curves is extended as a straight line. Levels have Kumagai and Oba's correction (Phys. Rev. B 89, 195205), and count from that method's own band edges. The ions beyond the cell are added, as a second vibration that a point charge displaces, to the relaxation energies, Huang–Rhys factors, light, barriers and cross-sections. Cross-sections follow Alkauskas, Yan and Van de Walle (Phys. Rev. B 90, 075202), on each method's anharmonic curves. All take HSE06's electron–phonon coupling with the bands within 26 meV of the edge, uncorrected for the cell's charge, and a point charge's Sommerfeld factor at HSE06's harmonic mean mass. That analysis is by our own code. There is no spin–orbit coupling, dispersion term, vibrational entropy or narrowing of the gap by vibrations.", "lab_check": {"result": "This kind missed most of the marks that were set before it was compared with measurements. Only its levels passed. The figures are HSE06's, mostly for Si, Ge and GaN, and no gate oxide or silicon nitride was checked.", "levels": "Passed in HSE06 and DD-r²SCAN, and missed in the other two. 55 of 57 were found, and missed by 0.13 eV on average (10% of the gap), and by up to 0.67. DD-r²SCAN's missed by 0.13, HISS's by 0.18 and r²SCAN's by 0.28. Differences within a host missed by 0.14 eV, which is 90% of their mean size, though those over 0.2 eV had the right sign in 93% of pairs. The only three in oxides (Ga₂O₃ and ZnO) were all about 0.4 eV too shallow (34 to 71% of their depth). HSE06's gaps of GaN and AlN are 8% too narrow, and the other hybrids' 5 to 16% too wide. Oxides' gaps may be further off.", "relaxation_energies": "Missed. 20 were too large by 0.17 eV on average (53% of the measured mean), as an offset and not a factor, and the other hybrids' were larger still. In GaN about 0.07 eV of that comes from how the measured ones are defined. Changes within a host were good to 28%, and those over 0.1 eV had the right sign in 96% of pairs. Ten phonon energies were 37% too low, largely as they leave out the ions beyond the cell.", "light": "Missed. All 16 energies were too low, by 0.45 eV on average (17%; DD-r²SCAN's missed by 12% and HISS's by 11%) and by up to 1.3 in ZnO, though changes over 0.2 eV within a host all had the right sign. Ten widths in GaN were within 11% on average, but their order was unreliable.", "cross_sections": "Missed badly. 30 of 44 got a value. The 16 that release under three times their relaxation energy were off by a median factor of 10, and by up to 10⁵. The other 14 were off by a median factor of about 6,000, and by up to 10¹⁰ or more, nearly all too low, as were all 7 at attractive centres.", "barriers": "Missed. The cross-sections' own had a value for only 11, which missed by 0.02 eV on average, or as much as their size. Of the 16 classical barriers on the curves, 8 were under 0.1 eV, and the rest were 0.12 to 2.3 eV. So a high barrier or a small cross-section here doesn't show that the real capture is slow."}, "known_error": "A random sample, of 69 levels of 25 defects, was repeated in HSE06 in a cell about twice as large, at one k-point. In gaps over 2 eV the levels moved by 0.3% of the gap on average, the relaxation energies by 1.5% of their mean and the barriers by 5% of theirs. In narrower gaps those were 1.3%, 7% and 27%, the last mostly in a few cases. Cross-sections typically moved under twofold, but at worst by over 10⁵ (in Ge). By the later, fuller set of those repeats, about one in nine distances between the minima, and one in seven Huang–Rhys factors, moved by 10% or more. Searching 26 crossings in all coordinates changed their barriers by about 20% of their mean, and lowered 5 by over 0.1 eV. In a small cell, VASP's HSE06 repeated 172 sums of the two relaxation energies to 0.3% of their mean in the wider gaps, and to 0.5% in the narrower. In one more it ended in another electronic state, and was 55% higher. A barrier that rests on an extended curve is rough. Searching 61 defects again, with three times the random moves, found a lower state at 7 of their 183 stable charges (4%).", "definitions": "Q is the mass-weighted distance along the straight line from the higher charge's minimum (x = 0) to the lower's (x = 1). A charge's relaxation energy is its energy at the other's structure above its own minimum. Its phonon energy is from the cell's curvature along Q about that minimum, and its Huang–Rhys factor counts the phonons in its relaxation. A barrier on the curves is the least classical energy at which the two states meet, with the carrier at its band's edge. Tunnelling or a crossing off the line can make a real activation energy far lower, and a repulsive centre's field adds to it. Marcus's is (released − λ)²/4λ, for the mean relaxation energy λ, where the two are within twofold. A capture is inverted if it releases more than the final charge's relaxation energy. Light's energies are vertical ones, between the level and that band's edge. They're given where they lie in the gap and both charges keep the carrier on the defect, and don't show that it glows. A width is at half height, for a Gaussian. It takes one vibration along the line for all those in the cell, and so is narrower than they would give wherever soft and stiff ones both take part. A cross-section is for direct capture by many phonons alone, into one final structure, and is the coefficient over √(3kT/m), with the density-of-states mass. It leaves out capture through excited or hydrogen-like states, other vibrations, Auger capture and light, so a real one can be far larger. The carrier is taken to be in its band, though many oxides trap holes by themselves. A host's atom between the sites, with an empty site beside it, has sometimes just swung aside by about 1 Å, with its bonds whole. A small v is a vacancy.", "notes_with_values_in_HSE06_unless_they_name_another_method": ["In this host HSE06 traps a hole with no defect, about 0.11 eV from its band's edge. So a defect binds one only by as much as its level is deeper than that.", "Some of these results are doubtful; see the notes after them."], "band_gap_eV": {"HSE06": 5.72, "DD-r²SCAN": 6.58, "HISS": 6.58, "r²SCAN": 4.59}, "level_above_valence_band_eV": {"HSE06": 0.28, "DD-r²SCAN": 0.74, "HISS": 0.77}, "distance_between_the_minima_u½Å": {"HSE06": 4.17, "DD-r²SCAN": 3.58, "HISS": 3.7}, "longest_move_of_an_atom_Å": {"HSE06": 0.33, "DD-r²SCAN": 0.17, "HISS": 0.18}, "part_of_each_relaxation_energy_from_ions_beyond_the_cell_eV": 0.28, "states": [{"charge": 1, "net_spin_μB": 2, "structure_in_HSE06": "One Y lies on a 7-fold site of Hf, with 7 O at 2.16 to 2.36 Å.", "relaxation_is_a_rough_one_from_an_extended_curve_in": "HSE06, DD-r²SCAN and HISS", "relaxation_energy_eV": {"HSE06": 1.04, "DD-r²SCAN": 1.22, "HISS": 1.35}, "phonon_energy_meV": {"HSE06": 22, "DD-r²SCAN": 25, "HISS": 26}, "Huang_Rhys_factor": {"HSE06": 38.0, "DD-r²SCAN": 41.0, "HISS": 44.0}}, {"charge": 0, "net_spin_μB": 1, "structure_in_HSE06": "One Y lies on a 7-fold site of Hf, with 7 O at 2.16 to 2.34 Å.", "relaxation_energy_eV": {"HSE06": 1.25, "DD-r²SCAN": 1.19, "HISS": 1.3}, "phonon_energy_meV": {"HSE06": 24, "DD-r²SCAN": 28, "HISS": 28}, "Huang_Rhys_factor": {"HSE06": 44.0, "DD-r²SCAN": 36.0, "HISS": 40.0}}], "electron_capture": {"reaction": "Y_Hf(+1) + e⁻ → Y_Hf(0)", "centre": "attractive", "energy_released_eV": {"HSE06": 5.44, "DD-r²SCAN": 5.84, "HISS": 5.81}, "barrier_rests_on_an_extended_curve_in": "HSE06, DD-r²SCAN and HISS", "barrier_on_the_curves_eV": {"HSE06": "over 2.5", "DD-r²SCAN": "over 2.5", "HISS": "over 2.5"}, "Marcus's_barrier_eV": {"HSE06": "over 2.5", "DD-r²SCAN": "over 2.5", "HISS": "over 2.5"}, "emitted_light_eV": {"HSE06": 4.19, "DD-r²SCAN": 4.66, "HISS": 4.51}, "its_width_at_0_K_eV": {"HSE06": 0.46}, "doubts_on_the_cross_section": "In HSE06 the capture releases over three times its relaxation energy, where one vibration gives far too little, and other routes usually take over. An attractive centre often captures much faster through its hydrogen-like states.", "direct_multiphonon_cross_section_at_300_K_cm²": {"HSE06": "under 1e-24", "DD-r²SCAN": "under 1e-24", "HISS": "under 1e-24"}, "in_HSE06": {"coupling_eV_per_u½Å": 0.015, "coupling_taken_at": "Y_Hf(+1)", "Sommerfeld_factor_at_300_K": 10.0}}, "hole_capture": {"reaction": "Y_Hf(0) + h⁺ → Y_Hf(+1)", "centre": "neutral", "energy_released_eV": {"HSE06": 0.28, "DD-r²SCAN": 0.74, "HISS": 0.77}, "barrier_rests_on_an_extended_curve_in": "HSE06, DD-r²SCAN and HISS", "barrier_on_the_curves_eV": {"DD-r²SCAN": 0.05, "HISS": 0.07}, "Marcus's_barrier_eV": {"HSE06": 0.16, "DD-r²SCAN": 0.05, "HISS": 0.06}, "absorbed_light_that_frees_the_carrier_eV": {"HSE06": 1.52, "DD-r²SCAN": 1.92, "HISS": 2.07}, "direct_multiphonon_cross_section_at_300_K_cm²": {"HSE06": 6.2e-17, "DD-r²SCAN": 2.6e-15, "HISS": 1.3e-15}, "its_range_among_the_hybrids_in_decades": 1.6, "in_HSE06": {"coupling_eV_per_u½Å": 0.021, "coupling_taken_at": "Y_Hf(+1)", "Sommerfeld_factor_at_300_K": 1.0, "coefficient_at_300_K_cm³_per_s": 4.1e-10, "cross_section_cm²": {"150 K": 3e-18, "450 K": 2.2e-16}, "its_activation_energy_near_300_K_eV": 0.09}}, "agreement_between_methods": {"the_level_lies": {"in the gap's lower half": "HSE06, DD-r²SCAN and HISS"}, "the_lower_barrier_on_the_curves_is": {"the hole's": "HSE06, DD-r²SCAN and HISS"}, "the_electron's_capture_is": {"inverted": "HSE06, DD-r²SCAN and HISS"}, "the_hole's_capture_is": {"not inverted": "HSE06, DD-r²SCAN and HISS"}, "range_of_λ_among_the_hybrids_as_percent_of_its_mean": 15}, "atoms_in_HSE06": {"orbital_that_takes_the_carrier": "By Löwdin's projections at x = 0.5 and one k-point, which can make like atoms differ, it has 51% on O7 (mostly p), 8% on O8 (mostly p), 6% on O10 (mostly p), 6% on O12 (mostly p) and 5% on O4 (mostly p), and 7% on the half of the atoms that is furthest from the defect.", "bonds_and_near_distances_that_change_most_Å_from_+1_to_0": ["O4–O9 2.38 → 2.67", "Hf2–O7 2.170 → 2.012", "O14–Hf2 2.117 → 2.244", "Hf1–O7 2.142 → 2.035", "O7–Y1 2.357 → 2.258", "O13–Hf1 2.159 → 2.252", "O11–Hf1 2.108 → 2.201"], "columns": "atom | place at x = 0, in Å from the defect's middle | move to x = 1, in Å | moments at x = 0 and 1, in μB | Bader charges likewise", "nearest_atoms": ["Y1 | 0.00 0.00 0.00 | 0.05 -0.02 -0.05 | 0.02 0.01 | 2.27 2.26", "O1 | -1.90 -0.98 -0.34 | 0.03 0.00 0.02 | 0.01 0.02 | -1.37 -1.36", "O2 | 0.71 -1.48 1.46 | 0.01 -0.01 -0.01 | 0.00 0.00 | -1.41 -1.41", "O3 | 1.12 -1.51 -1.26 | 0.04 -0.04 -0.01 | 0.01 0.00 | -1.40 -1.41", "O4 | -1.16 1.89 0.49 | -0.12 -0.23 0.20 | 0.49 0.74 | -1.07 -0.87", "O5 | 1.57 1.26 -1.10 | 0.07 -0.02 0.02 | 0.01 0.00 | -1.41 -1.42", "O6 | 1.11 1.17 1.65 | 0.00 0.00 0.01 | 0.00 0.00 | -1.42 -1.42", "O7 | -0.86 0.77 -2.06 | 0.06 0.01 0.07 | 0.75 0.02 | -0.86 -1.36", "Hf1 | -2.63 -0.42 -2.21 | 0.15 0.07 0.01 | 0.00 0.00 | 2.75 2.77", "Hf2 | 0.52 2.32 -2.69 | -0.09 -0.09 0.03 | 0.01 0.00 | 2.77 2.76", "O8 | -1.27 -1.76 -2.92 | -0.02 -0.09 0.00 | 0.07 0.00 | -1.33 -1.37", "O9 | -1.68 4.09 -0.24 | -0.03 0.00 -0.07 | 0.43 0.08 | -1.09 -1.32", "O10 | -1.30 3.27 -2.87 | 0.01 0.08 -0.08 | 0.06 0.00 | -1.33 -1.36", "O11 | -4.16 -1.51 -1.24 | 0.05 0.04 0.00 | 0.00 0.00 | -1.40 -1.41", "O12 | -0.30 1.59 -4.53 | -0.01 0.01 -0.03 | 0.03 0.00 | -1.35 -1.36", "O13 | -3.64 -1.42 -3.84 | 0.03 0.02 0.00 | 0.00 0.00 | -1.41 -1.41", "O14 | 1.51 3.79 -3.85 | 0.00 0.00 0.00 | 0.00 0.00 | -1.40 -1.41"]}, "curves_in_HSE06": {"columns": "x | Q in u½Å | the cell's energy in eV above its own minimum, of Y_Hf(+1) | of Y_Hf(0). Brackets mark a point that the curve leaves out, as one charge's electrons are changing their state there or before it, and a dash one that wasn't obtained.", "points": ["-1.45 | -6.05 | 2.612 | –", "-1.09 | -4.54 | 1.413 | –", "-0.74 | -3.08 | 0.618 | –", "-0.41 | -1.70 | 0.178 | (1.731)", "0.00 | 0.00 | 0.000 | 0.962", "0.25 | 1.04 | 0.056 | 0.572", "0.50 | 2.09 | 0.195 | 0.266", "0.75 | 3.13 | (0.325) | 0.070", "1.00 | 4.17 | (0.330) | 0.000", "1.36 | 5.67 | (0.481) | 0.161", "1.69 | 7.03 | (0.916) | 0.619", "2.01 | 8.39 | (1.686) | 1.415", "2.35 | 9.79 | (2.855) | 2.614"]}, "host_crystal": {"primitive_cell_Å": ["5.1136 0.0000 -0.0068", "0.0000 5.1816 0.0000", "-0.8647 0.0000 5.2237"], "supercell_matrix": [[-1, 2, -1], [1, 2, 1], [2, -1, -1]], "nearest_image_Å": 12.4, "means_over_directions_in_r²SCAN": {"optical_permittivity": 4.55, "static_permittivity": 17.6, "mean_longitudinal_optical_phonon_meV": 83}, "masses_of_one_band_and_valley_in_HSE06": {"electron": {"density_of_states": 1.6, "harmonic_mean": 1.3}, "hole": {"density_of_states": 3.1, "harmonic_mean": 2.7}}}, "notes_on_the_results": {"notes_with_values_in_HSE06_unless_they_name_another_method": ["The search for starts, in HSE06 or r²SCAN, met a state well under its own lowest Y_Hf(+1), at this charge or another, in which the host had rearranged further or another defect had formed. That state wasn't taken as a start.", "The search for starts, in HSE06 or r²SCAN, met a state well under its own lowest Y_Hf(0), at this charge or another, in which the host had rearranged further or another defect had formed. That state wasn't taken as a start.", "In DD-r²SCAN and HISS the carrier changes its orbital on the defect between the minima. The curves keep to one orbital, so barriers beyond that change are less sure.", "In r²SCAN a carrier spread over the cell on relaxing, so there are no values.", "With no defect, this host traps two holes in HSE06 as an O–O bond, and this level is little deeper than that, if at all. "]}, "run_times": ["HSE06 relaxation and search for lower electronic states in our DFT code, 3 runs (144 atoms): 47 to 62 s each on one H200.", "HSE06 in our DFT code: both charges' relaxations, the points of both curves, and the searches for lower electronic states (144 atoms): 356 s on one H200.", "HSE06 relaxation of the perfect supercell, and band edges in the primitive cell, in our DFT code (144 atoms): 19 s on one H200.", "HSE06 electron–phonon couplings with the band edges in our DFT code (144 atoms): 153 s on one H200.", "DD-r²SCAN in our DFT code: both charges' relaxations, the points of both curves, and the searches for lower electronic states (144 atoms): 508 s on one H200.", "DD-r²SCAN relaxation of the perfect supercell, and band edges in the primitive cell, in our DFT code (144 atoms): 17 s on one H200.", "HISS in our DFT code: both charges' relaxations, the points of both curves, and the searches for lower electronic states (144 atoms): 522 s on one H200.", "HISS relaxation of the perfect supercell, and band edges in the primitive cell, in our DFT code (144 atoms): 49 s on one H200.", "r²SCAN in our DFT code: both charges' relaxations, the points of both curves, and the searches for lower electronic states (144 atoms): 1,374 s on 32 vCPUs (AMD EPYC).", "r²SCAN relaxation of the perfect supercell, and band edges in the primitive cell, in our DFT code (144 atoms): 20 s on 32 vCPUs (AMD EPYC)."]}